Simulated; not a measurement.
{"formula": "Ba2Co4O7Cl", "space_group": "P-1", "property": "a calculation that gave no result", "of": {"calculation": "the phonons' Boltzmann equation", "settings": {"functional": "r2SCAN+U", "temperature": 300, "grain": 100}}, "method": {"name": "the phonons' Boltzmann equation, for the crystal as relaxed in r²SCAN+U (U = 2.3 eV on Co)", "program": "dft"}, "notes": ["The remaining notes are on the crystal's structure and ground state.", "r²SCAN+U can choose the wrong magnetic order, or give one to a crystal that really has none.", "With a U, an order of the d orbitals can distort a crystal far more than it really does."], "caution": "Some of these results are doubtful; see the notes after them.", "structure": {"cell": {"a": 5.725, "b": 5.74, "c": 15.554, "alpha": 79.56, "beta": 79.41, "gamma": 60.11}, "sites": [["Ba", "2i", 0.0692, 0.0708, 0.7908], ["Ba", "2i", 0.2129, 0.2102, 0.3642], ["Co", "1a", 0, 0, 0], ["Co", "1c", 0, 0.5, 0], ["Co", "1d", 0.5, 0, 0], ["Co", "1e", 0.5, 0.5, 0], ["Co", "2i", 0.2823, 0.28, 0.1552], ["Co", "2i", 0.3964, 0.3981, 0.809], ["Cl", "2i", 0.139, 0.142, 0.5803], ["O", "2i", 0.0522, 0.5899, 0.769], ["O", "2i", 0.1561, 0.1582, 0.0705], ["O", "2i", 0.1577, 0.6144, 0.0711], ["O", "2i", 0.3547, 0.3542, 0.9361], ["O", "2i", 0.3845, 0.8426, 0.9295], ["O", "2i", 0.4098, 0.9443, 0.2299], ["O", "2i", 0.4152, 0.4061, 0.2311]], "relaxed_in": "r²SCAN+U (U = 2.3 eV on Co)", "starting_structure": "a calculated one from the Materials Project"}, "ground_state": {"method": "r²SCAN+U", "program": "dft", "energy_above_hull_meV_per_atom": 23, "magnetic_order": "ferromagnetic", "kind_of_order_is_decided_in_this_method": false}, "notes_on_the_results": {"notes": ["Those differ slightly, which adds to the error of any difference between the runs, and can by itself fail a check.", "It was stopped before it finished.", "The remaining notes are on the crystal's structure and ground state.", "The crystal's structure is within 0.1 Å of space group R-3m.", "The crystal's relaxation began in space group R-3m with 28 atoms in the primitive cell, and didn't keep that symmetry.", "The magnetic order is undecided, since a search that included doubled cells couldn't be completed, and an order in one may lie lower.", "The ground state's Fermi level lies about 0.1 eV above a gap of about 0.5 eV, with 1 electron between them for every 28 atoms, and about 0.1 eV below a gap of about 1.5 eV, with 1 hole between them for every 28 atoms. A functional without exact exchange, or a high symmetry, can spread out a carrier that the real crystal traps.", "The crystal comes out as a metal with its U, which suits insulators: a U favours moments, and an order of charges or orbitals that would open a gap can be missed."]}, "run_times": {"this_calculation": ["Drawing of randomly displaced supercells: 4 s on 4 vCPUs (AMD EPYC).", "r²SCAN+U single point, with its SCF unconverged, 4 runs (spin-polarised): from 28 min (84 atoms, 18 k-points) to 4.7 h (140 atoms, 10 k-points) on 16 vCPUs, summing to 13 h.", "r²SCAN+U single point, with its SCF unconverged, 10 runs (spin-polarised): from 76 min (84 atoms, 48 k-points) to 5.1 h (140 atoms, 36 k-points) on 32 vCPUs (Intel Xeon), summing to 21 h.", "r²SCAN+U single point, 14 runs (spin-polarised): from 27 min (84 atoms, 18 k-points) to 3.2 h (140 atoms, 36 k-points) on 16 vCPUs (Intel Xeon), summing to 20 h.", "r²SCAN+U single point, 6 runs (spin-polarised): from 24 min (84 atoms, 54 k-points) to 2.8 h (140 atoms, 36 k-points) on 32 vCPUs (Intel Xeon), summing to 6.9 h.", "r²SCAN+U single point, 4 runs (spin-polarised): from 74 min (84 atoms, 18 k-points) to 4.0 h (140 atoms, 10 k-points) on 32 vCPUs (Intel Xeon), summing to 10 h.", "r²SCAN+U single point, unfinished (140 atoms, 36 k-points, spin-polarised): 78 min on 32 vCPUs (Intel Xeon).", "r²SCAN+U single point, out of memory, 2 runs (spin-polarised): 13 s (84 atoms, 48 k-points) and 48 s (140 atoms, 36 k-points) on 32 vCPUs (Intel Xeon).", "Together these used 1778 vCPU-hours."]}}